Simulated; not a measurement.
{"formula": "LaCuS2", "space_group": "Pnma", "property": "effective masses", "method": {"name": "r²SCAN without spin–orbit coupling or phonons, as the bare bands' conductivity masses, averaged over each edge's carriers at 300 K", "program": "The DFT code and BoltzTraP2 26.3.1", "known_error": "In our tests against HSE06 with spin–orbit coupling, r²SCAN's mean masses were 8% off for the electrons of 12 semiconductors and 13% off for the holes of nine, which were mostly too light."}, "notes": ["A carrier's mass is the harmonic mean over directions.", "The distance to the next band is the least at one k-point, among the states within 0.1 eV of the edge.", "Values are capped at 50 mₑ. A heavier mass is only rough, and the interpolation's noise can make it far too light.", "Coordinates of k are in the reciprocal axes of the conventional cell.", "The remaining notes are on the crystal's structure and ground state.", "r²SCAN puts Cu's and Ag's filled d levels too high, so such a compound's gap is typically 0.6 to 1.1 eV too narrow, and can close."], "caution": "The crystal's structure or ground state is in some doubt; see the notes after the results.", "values": {"electron_mass_mₑ": 1.4, "electron_masses_by_direction_mₑ": {"along b": 0.66, "along c": 3.3, "along a": 4.0}, "electron_density_of_states_mass_mₑ": 2.8, "effective_density_of_conduction_states_at_300_K_per_cm3": 1.2e+20, "conduction_bottom_at": "near k = (0, 0, 0.2)", "distance_to_the_next_conduction_band_eV": 0.0, "hole_mass_mₑ": 1.9, "hole_masses_by_direction_mₑ": {"along b": 0.89, "along c": 2.4, "along a": "over 50"}, "hole_density_of_states_mass_mₑ": 3.7, "effective_density_of_valence_states_at_300_K_per_cm3": 1.8e+20, "valence_top_at": "Γ", "distance_to_the_next_valence_band_eV": 0.0}, "structure": {"cell": {"a": 14.406, "b": 4.114, "c": 6.318}, "sites": [["La", "4c", 0.1359, 0.25, 0.0162], ["Cu", "4c", 0.459, 0.25, 0.1266], ["S", "4c", 0.3076, 0.25, 0.242], ["S", "4c", 0.468, 0.25, 0.7546]], "relaxed_in": "r²SCAN", "starting_structure": "a guess, made by putting other elements into another crystal's structure, and relaxing or resizing it with learned potentials"}, "ground_state": {"method": "r²SCAN", "program": "dft", "energy_above_hull_meV_per_atom": 78, "magnetic_order": "none"}, "notes_on_the_results": {"notes": ["Holes, whose edge lies at Γ: 0.89 mₑ along b, 2.41 along c and 55 along a, with a harmonic mean of 1.92. Their density-of-states mass, with all bands and valleys, is 3.70 mₑ. At the edge's own wavevector, the next band lies 0.01 eV lower. Among the states within 0.1 eV of the edge, that vertical distance falls to zero.", "The remaining notes are on the crystal's structure and ground state.", "The crystal lies 78 meV per atom above another structure of this formula, one from our own calculations in space group Pnma too but with its atoms arranged differently.", "Another structure of this formula, a measured one (COD 2107253) in space group P2_1/c, lies 66 meV per atom below the crystal."]}, "run_times": {"this_property": ["r²SCAN single point with band energies, 5 runs (16 atoms, 24 k-points): from 10 s (bands at 36 k-points) to 40 s (bands at 320 k-points) on 16 vCPUs (AMD EPYC), summing to 2.3 min.", "r²SCAN single point with band energies (16 atoms, 24 k-points, bands at 1 k-point): 10 s on 4 vCPUs (AMD EPYC).", "BoltzTraP2, band interpolation and Boltzmann transport (16 atoms, 14 bands, 390 irreducible k-points): 6 s on 4 vCPUs (AMD EPYC).", "Together these used 38 vCPU-minutes."]}}